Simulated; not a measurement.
{"formula": "BaAg2Sn", "space_group": "R-3m", "property": "core-level shift in X-ray photoemission", "of": {"line": "Ag 3d", "reference": "silver, in space group 225"}, "method": {"name": "r²SCAN without spin–orbit coupling, with a core electron lifted to the Fermi level on one atom in a supercell of 32 atoms, and the valence electrons relaxed (ΔSCF). Our own script subtracts the reference crystal's result", "program": "VASP 6.6.1", "known_error": "In our tests on 43 lines of metals it missed the measured shifts by 0.3 eV on average, and Pd's and Pt's in intermetallics were about 0.6 too high."}, "notes": ["A positive shift is a higher binding energy than the reference's. The initial-state part is from the level's depth in the ground state, and the screening part is positive where the hole is screened less well than in the reference. Satellites, vibrations and surfaces are left out.", "The level's depth is from the crystal's own cell, and the screening part from two runs of the supercell with the same settings, with the hole and without. There the hole's atom is a species of its own, and the others may have softer PAW files.", "The reference was calculated at its measured structure."], "structure": {"cell": {"a": 4.847, "c": 16.863}, "sites": [["Ba", "3a", 0, 0, 0], ["Ag", "6c", 0, 0, 0.199], ["Sn", "3b", 0, 0, 0.5]], "relaxed_in": "r²SCAN", "starting_structure": "a calculated one from the Alexandria database"}, "values": {"binding_energy_from_the_fermi_level_eV": 368.87, "binding_energy_shift_eV": 0.57, "initial_state_part_eV": 0.5, "screening_part_eV": 0.07, "counted_from": "the Fermi level", "reference_counted_from": "the Fermi level"}, "ground_state": {"method": "r²SCAN", "program": "our DFT code", "energy_above_hull_meV_per_atom": 78, "magnetic_order": "none"}, "notes_on_the_results": {"notes": ["The remaining notes are on the crystal's structure and ground state.", "Another structure of this formula, one from Alexandria in space group Pnma, lies 17 meV per atom below the crystal."]}, "run_times": {"this_property": ["VASP, r²SCAN ground state with its core levels, 2 runs: 19 s (1 atom, 23×23×23 k-mesh) and 1.7 min (4 atoms, 1,936 k-points) on 16 vCPUs (AMD EPYC).", "VASP, r²SCAN ΔSCF core-level binding energy from a ground state and a core-hole run, 2 runs: 3.0 min (27 atoms, 4×4×4 k-mesh) and 3.2 min (32 atoms, 25 k-points) on 16 vCPUs (AMD EPYC).", "Together these used 2.2 vCPU-hours.", "Its runs, timed or not, include those on its reference."]}}